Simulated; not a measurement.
{"formula": "TlYVCl6", "space_group": "P-31c", "property": "magnetic ground state among collinear orders", "method": {"name": "r²SCAN+U+rVV10 (U = 1 eV on V)", "program": "dft", "known_error": "On oxides and halides with a U in our tests, it told rightly whether a magnet has a net moment or is an antiferromagnet in 158 of 184, missed measured ordered moments by 0.3 μB on average, and gave an order to 10 of 11 that really have none. Its competing phases and elements may have used any of our builds. Put on one zero, their energies agreed within 0.13 meV per atom in nine of ten, but about one magnetic run in fifty ended in another state."}, "notes": ["The moments are spins alone, and a site's is that within a sphere whose radius is about 0.4 of its atom's shortest bond.", "The values with spin–orbit coupling rest on a further run, with no atom moved and the spins started along c. All the others leave it out.", "In our tests on five chlorides and bromides, the gap in r²SCAN with a U was up to 1.5 eV too narrow.", "With spin–orbit coupling a gap in r²SCAN+U+rVV10 is usually too narrow, so it needn't be nearer the real one than the gap without."], "caution": "Some of these results are doubtful; see the notes after them.", "structure": {"cell": {"a": 6.65, "c": 13.768}, "sites": [["Tl", "2b", 0, 0, 0], ["Y", "2c", "1/3", "2/3", 0.25], ["V", "2d", "2/3", "1/3", 0.25], ["Cl", "12i", 0.0156, 0.3767, 0.6432]], "relaxed_in": "r²SCAN+U+rVV10 (U = 1 eV on V)", "starting_structure": "a calculated one from the Alexandria database"}, "values": {"magnetic_order": "antiferromagnetic", "kind_of_order_is_decided_in_this_method": false, "net_moment_μB_per_formula_unit": 0.0, "site_moments_μB": {"V": [2.5, -2.5]}, "with_spin_orbit": {"sizes_of_spin_moments_μB": {"V": 2.5}}, "without_it_on_the_same_k_points": {"sizes_of_spin_moments_μB": {"V": 2.5}}, "list_of_orders": [{"order": "the ground state's order (spins opposed in none of the V–V pairs at 6.65 Å and all at 7.88 Å)", "energy_meV_per_magnetic_atom": -0.5}, {"order": "spins opposed in 2/3 of the V–V pairs at 6.65 Å and 1/3 at 7.88 Å", "energy_meV_per_magnetic_atom": -0.4}, {"order": "spins opposed in none of the V–V pairs at 6.65 Å and half at 7.88 Å", "energy_meV_per_magnetic_atom": -0.1}, {"order": "spins opposed in 2/3 of the V–V pairs at 6.65 Å and half at 7.88 Å", "energy_meV_per_magnetic_atom": -0.1}, {"order": "parallel spins", "energy_meV_per_magnetic_atom": 0}]}, "ground_state": {"method": "r²SCAN+U+rVV10", "program": "dft", "energy_above_hull_meV_per_atom": 41}, "notes_on_the_results": {"notes": ["By their coarse meshes of k-points, the list's energies can be several meV off.", "The lowest orders that were compared lie within 1 meV per magnetic atom of each other, so in this method the crystal would order only below about 10 K, if at all, unless other pairs of spins couple more strongly.", "The magnetic order is undecided, since the lowest states are too close to rank with confidence. One of them has a net moment of 3.0 μB per formula unit, and the values are for another. Spins are parallel out to 6.65 Å, and opposed in all of the V–V pairs at 7.88 Å and in all at 10.31 Å. The spins form alternating (001) layers, 6.9 Å apart. With its spins parallel, the net moment is 3.00 μB per formula unit, which counts the spin outside the spheres too.", "This is the lowest state found from seven collinear starts. The list's distances and energies, per V, are from rougher runs with fewer k-points, on the structure relaxed from parallel spins. With the full k-points, and relaxed only where that promised a gain, this state lies 0.2 meV per V below parallel spins. Relaxing this order promised next to no gain, so its structure is the one to which the parallel start relaxed. The gap depends on the order: in r²SCAN+U+rVV10 and on the same k-points, another state, with a net moment of 3.0 μB per formula unit, has a gap that is 0.12 eV narrower. The list leaves out further states, from 0.0 up."]}}